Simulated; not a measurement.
{"series": "Core levels after a step on hydroxylated hexagonal La₂O₃(0001), with 10.0 OH per nm²: first a precursor of Hf binds at O–H and loses NMe₂ as HNMe₂; and in this step H₂O replaces the grafted group's NMe₂ with OH, releasing HNMe₂", "what_changes": "the rest of the precursor", "about": "These values are gathered from the members' own records, and the series may have further members that aren't given here. A pair of members is compared in the methods that have both. The methods disagree on it if two put it in opposite orders, each by more than any stated margin, and it's otherwise too close to tell if one is within that margin. Signs are counted likewise. A percentage is null where the mean size is within the margin. Agreement between methods doesn't show that they're right.", "quantities": [{"quantity": "Hf 4f7/2 binding energy from the clean face's vacuum level, in eV", "methods_and_checks": ["Plane-wave PAW DFT in VASP 6.6.1, as the difference of total energies with and without a core hole, corrected on a surface for the hole's periodic images. Each functional takes the same structure, which r²SCAN+rVV10 in our DFT code relaxed, mostly from a learned potential's proposal. Each element's binding energies are tied to one measured line, so the functionals' agreement on their size shows little, and it's their changes between members that test them. The runs have a frozen core, and on our test molecules r²SCAN's 2p shifts of Al, Si, P and S were on average 6 to 7% larger than all-electron PySCF's, by up to 0.6 eV, and some metals' were off by as large a share or more. A small shift whose initial- and final-state parts nearly cancel can be off by a larger one. A member with unlike atoms of an element gives the sort that its note names. Unless the quantity names an element, that atom can be of another element from one member to the next, as the one that binds comes first. Outside metals each face has its own zero, its vacuum level, so a change of binding energy between faces includes that of their potentials, and spectra wouldn't show it as it stands. Members can differ in their site and coverage, and their own records have the known errors."], "members": [{"member": "Hf(NMe₂)₄", "note": "4f7/2 of Hf in C4H13HfN2O, bonded to O and 2 N, and to 3 O of the surface; its own record has a doubt; its sort is unchecked against measurements. Its energy was slow to settle, as La₂O₃'s is without a hole too.", "r²SCAN": 18.88, "HSE06": 18.87, "PBEsol": 18.57}, {"member": "HfCp(NMe₂)₃", "note": "4f7/2 of Hf in C7H12HfNO, bonded to O, N and 5 C, and to 3 O of the surface; its own record has a doubt; its sort is unchecked against measurements. Its energy was slow to settle, as La₂O₃'s is without a hole too.", "r²SCAN": 19.74, "HSE06": 19.71, "PBEsol": 19.42}], "agreement": {"margin": 0.1, "all methods": {"on_each_member's_sign": {"agree": 2, "disagree": 0}, "on_each_pair's_order": {"agree": 1, "disagree": 0}}, "HSE06 against r²SCAN": {"on_each_member's_sign": {"agree": 2, "disagree": 0}, "on_each_pair's_order": {"agree": 1, "disagree": 0}, "mean_difference": -0.02, "mean_absolute_difference_as_percent_of_the_mean_size": 0.1, "mean_absolute_difference_in_changes_between_members_as_percent_of_their_mean_size": 2.3}, "PBEsol against r²SCAN": {"on_each_member's_sign": {"agree": 2, "disagree": 0}, "on_each_pair's_order": {"agree": 1, "disagree": 0}, "mean_difference": -0.315, "mean_absolute_difference_as_percent_of_the_mean_size": 1.6, "mean_absolute_difference_in_changes_between_members_as_percent_of_their_mean_size": 1.2}}}, {"quantity": "O 1s binding energy from the clean face's vacuum level, in eV", "methods_and_checks": ["Plane-wave PAW DFT in VASP 6.6.1, as the difference of total energies with and without a core hole, corrected on a surface for the hole's periodic images. Each functional takes the same structure, which r²SCAN+rVV10 in our DFT code relaxed, mostly from a learned potential's proposal. Each element's binding energies are tied to one measured line, so the functionals' agreement on their size shows little, and it's their changes between members that test them. The runs have a frozen core, and on our test molecules r²SCAN's 2p shifts of Al, Si, P and S were on average 6 to 7% larger than all-electron PySCF's, by up to 0.6 eV, and some metals' were off by as large a share or more. A small shift whose initial- and final-state parts nearly cancel can be off by a larger one. A member with unlike atoms of an element gives the sort that its note names. Unless the quantity names an element, that atom can be of another element from one member to the next, as the one that binds comes first. Outside metals each face has its own zero, its vacuum level, so a change of binding energy between faces includes that of their potentials, and spectra wouldn't show it as it stands. Members can differ in their site and coverage, and their own records have the known errors."], "members": [{"member": "Hf(NMe₂)₄", "note": "1s of O in C4H13HfN2O, bonded to H and Hf; its own record has a doubt; its sort is unchecked against measurements. Its energy was slow to settle, as La₂O₃'s is without a hole too.", "r²SCAN": 534.38, "HSE06": 534.32, "PBEsol": 534.4}, {"member": "HfCp(NMe₂)₃", "note": "1s of O in C7H12HfNO, bonded to H and Hf, and to La of the surface; its own record has a doubt; its sort is unchecked against measurements. Its energy was slow to settle, as La₂O₃'s is without a hole too.", "r²SCAN": 535.05, "HSE06": 534.99, "PBEsol": 535.05}], "agreement": {"margin": 0.1, "all methods": {"on_each_member's_sign": {"agree": 2, "disagree": 0}, "on_each_pair's_order": {"agree": 1, "disagree": 0}}, "HSE06 against r²SCAN": {"on_each_member's_sign": {"agree": 2, "disagree": 0}, "on_each_pair's_order": {"agree": 1, "disagree": 0}, "mean_difference": -0.06, "mean_absolute_difference_as_percent_of_the_mean_size": 0.0, "mean_absolute_difference_in_changes_between_members_as_percent_of_their_mean_size": 0.0}, "PBEsol against r²SCAN": {"on_each_member's_sign": {"agree": 2, "disagree": 0}, "on_each_pair's_order": {"agree": 1, "disagree": 0}, "mean_difference": 0.01, "mean_absolute_difference_as_percent_of_the_mean_size": 0.0, "mean_absolute_difference_in_changes_between_members_as_percent_of_their_mean_size": 3.0}}}, {"quantity": "N 1s binding energy from the clean face's vacuum level, in eV", "methods_and_checks": ["Plane-wave PAW DFT in VASP 6.6.1, as the difference of total energies with and without a core hole, corrected on a surface for the hole's periodic images. Each functional takes the same structure, which r²SCAN+rVV10 in our DFT code relaxed, mostly from a learned potential's proposal. Each element's binding energies are tied to one measured line, so the functionals' agreement on their size shows little, and it's their changes between members that test them. The runs have a frozen core, and on our test molecules r²SCAN's 2p shifts of Al, Si, P and S were on average 6 to 7% larger than all-electron PySCF's, by up to 0.6 eV, and some metals' were off by as large a share or more. A small shift whose initial- and final-state parts nearly cancel can be off by a larger one. A member with unlike atoms of an element gives the sort that its note names. Unless the quantity names an element, that atom can be of another element from one member to the next, as the one that binds comes first. Outside metals each face has its own zero, its vacuum level, so a change of binding energy between faces includes that of their potentials, and spectra wouldn't show it as it stands. Members can differ in their site and coverage, and their own records have the known errors."], "members": [{"member": "Hf(NMe₂)₄", "note": "1s of N in C4H13HfN2O, bonded to 2 C and Hf; its own record has a doubt; its sort is unchecked against measurements. Its energy was slow to settle, as La₂O₃'s is without a hole too.", "r²SCAN": 400.92, "HSE06": 400.98, "PBEsol": 401.07}, {"member": "HfCp(NMe₂)₃", "note": "1s of N in C7H12HfNO, bonded to 2 C and Hf, and to La of the surface; its own record has a doubt; its sort is unchecked against measurements. Its energy was slow to settle, as La₂O₃'s is without a hole too.", "r²SCAN": 401.25, "HSE06": 401.34, "PBEsol": 401.41}], "agreement": {"margin": 0.1, "all methods": {"on_each_member's_sign": {"agree": 2, "disagree": 0}, "on_each_pair's_order": {"agree": 1, "disagree": 0}}, "HSE06 against r²SCAN": {"on_each_member's_sign": {"agree": 2, "disagree": 0}, "on_each_pair's_order": {"agree": 1, "disagree": 0}, "mean_difference": 0.075, "mean_absolute_difference_as_percent_of_the_mean_size": 0.0, "mean_absolute_difference_in_changes_between_members_as_percent_of_their_mean_size": 9.1}, "PBEsol against r²SCAN": {"on_each_member's_sign": {"agree": 2, "disagree": 0}, "on_each_pair's_order": {"agree": 1, "disagree": 0}, "mean_difference": 0.155, "mean_absolute_difference_as_percent_of_the_mean_size": 0.0, "mean_absolute_difference_in_changes_between_members_as_percent_of_their_mean_size": 3.0}}}, {"quantity": "C 1s binding energy from the clean face's vacuum level, in eV", "methods_and_checks": ["Plane-wave PAW DFT in VASP 6.6.1, as the difference of total energies with and without a core hole, corrected on a surface for the hole's periodic images. Each functional takes the same structure, which r²SCAN+rVV10 in our DFT code relaxed, mostly from a learned potential's proposal. Each element's binding energies are tied to one measured line, so the functionals' agreement on their size shows little, and it's their changes between members that test them. The runs have a frozen core, and on our test molecules r²SCAN's 2p shifts of Al, Si, P and S were on average 6 to 7% larger than all-electron PySCF's, by up to 0.6 eV, and some metals' were off by as large a share or more. A small shift whose initial- and final-state parts nearly cancel can be off by a larger one. A member with unlike atoms of an element gives the sort that its note names. Unless the quantity names an element, that atom can be of another element from one member to the next, as the one that binds comes first. Outside metals each face has its own zero, its vacuum level, so a change of binding energy between faces includes that of their potentials, and spectra wouldn't show it as it stands. Members can differ in their site and coverage, and their own records have the known errors."], "members": [{"member": "Hf(NMe₂)₄", "note": "1s of C in C4H13HfN2O, bonded to 3 H and N; its own record has a doubt; its sort is unchecked against measurements. Its energy was slow to settle, as La₂O₃'s is without a hole too.", "r²SCAN": 288.96, "HSE06": 288.99, "PBEsol": 288.89}, {"member": "HfCp(NMe₂)₃", "note": "1s of C in C7H12HfNO, bonded to 3 H and N; its own record has a doubt; its sort is unchecked against measurements. Its energy was slow to settle, as La₂O₃'s is without a hole too.", "r²SCAN": 289.26, "HSE06": 289.29, "PBEsol": 289.19}], "agreement": {"margin": 0.1, "all methods": {"on_each_member's_sign": {"agree": 2, "disagree": 0}, "on_each_pair's_order": {"agree": 1, "disagree": 0}}, "HSE06 against r²SCAN": {"on_each_member's_sign": {"agree": 2, "disagree": 0}, "on_each_pair's_order": {"agree": 1, "disagree": 0}, "mean_difference": 0.03, "mean_absolute_difference_as_percent_of_the_mean_size": 0.0, "mean_absolute_difference_in_changes_between_members_as_percent_of_their_mean_size": 0.0}, "PBEsol against r²SCAN": {"on_each_member's_sign": {"agree": 2, "disagree": 0}, "on_each_pair's_order": {"agree": 1, "disagree": 0}, "mean_difference": -0.07, "mean_absolute_difference_as_percent_of_the_mean_size": 0.0, "mean_absolute_difference_in_changes_between_members_as_percent_of_their_mean_size": 0.0}}}, {"quantity": "shift from the substrate's own line, of a surface atom that the species has changed, in eV", "methods_and_checks": ["Plane-wave PAW DFT in VASP 6.6.1, as the difference of total energies with and without a core hole, corrected on a surface for the hole's periodic images. Each functional takes the same structure, which r²SCAN+rVV10 in our DFT code relaxed, mostly from a learned potential's proposal. Each element's binding energies are tied to one measured line, so the functionals' agreement on their size shows little, and it's their changes between members that test them. The runs have a frozen core, and on our test molecules r²SCAN's 2p shifts of Al, Si, P and S were on average 6 to 7% larger than all-electron PySCF's, by up to 0.6 eV, and some metals' were off by as large a share or more. A small shift whose initial- and final-state parts nearly cancel can be off by a larger one. A member with unlike atoms of an element gives the sort that its note names. Unless the quantity names an element, that atom can be of another element from one member to the next, as the one that binds comes first. Outside metals each face has its own zero, its vacuum level, so a change of binding energy between faces includes that of their potentials, and spectra wouldn't show it as it stands. Members can differ in their site and coverage, and their own records have the known errors."], "members": [{"member": "Hf(NMe₂)₄", "note": "1s of surface O bonded to 2 La, and to Hf of the species; its own record has a doubt; its sort is unchecked against measurements. Its energy was slow to settle, as La₂O₃'s is without a hole too.", "r²SCAN": 0.33, "HSE06": 0.34, "PBEsol": 0.26}, {"member": "HfCp(NMe₂)₃", "note": "1s of surface O bonded to 3 La, and to Hf of the species; its own record has a doubt; its sort is unchecked against measurements. Its energy was slow to settle, as La₂O₃'s is without a hole too.", "r²SCAN": 0.54, "HSE06": 0.58, "PBEsol": 0.48}], "agreement": {"margin": 0.1, "all methods": {"on_each_member's_sign": {"agree": 2, "disagree": 0}, "on_each_pair's_order": {"agree": 1, "disagree": 0}}, "HSE06 against r²SCAN": {"on_each_member's_sign": {"agree": 2, "disagree": 0}, "on_each_pair's_order": {"agree": 1, "disagree": 0}, "mean_difference": 0.025, "mean_absolute_difference_as_percent_of_the_mean_size": 5.7, "mean_absolute_difference_in_changes_between_members_as_percent_of_their_mean_size": 14.3}, "PBEsol against r²SCAN": {"on_each_member's_sign": {"agree": 2, "disagree": 0}, "on_each_pair's_order": {"agree": 1, "disagree": 0}, "mean_difference": -0.065, "mean_absolute_difference_as_percent_of_the_mean_size": 14.9, "mean_absolute_difference_in_changes_between_members_as_percent_of_their_mean_size": 4.8}}}]}